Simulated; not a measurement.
{"series": "WOF2*, on the clean faces of conductors", "what_changes": "the face", "about": "These values are gathered from the members' own records, and the series may have further members that aren't given here. A pair of members is compared in the methods that have both. The methods disagree on it if two put it in opposite orders, each by more than any stated margin, and it's otherwise too close to tell if one is within that margin. Signs are counted likewise. A percentage is null where the mean size is within the margin. Agreement between methods doesn't show that they're right.", "quantities": [{"quantity": "the energy of WOF2(g) → WOF2*, in eV", "methods_and_checks": ["Plane-wave PAW DFT. rev-vdW-DF2 made the structures and vibrations, from starts that learned potentials proposed, and r²SCAN+rVV10, optB88-vdW and RPBE are single points on those structures. optB88-vdW is close kin to rev-vdW-DF2, so their agreement shows little, and RPBE has no dispersion, so it binds large fragments too weakly. A star marks what is adsorbed. Each fragment is alone in its cell on a clean face, where a film that grows is crowded and rough. Energies are electronic, with no zero-point energy unless they say so. Against 9 binding energies of H, O and small molecules on Ru, Rh and Ir, derived from measurements, the mean absolute error was 0.33 eV (29% of the mean size) in rev-vdW-DF2, 0.49 (43%) in r²SCAN+rVV10, 0.33 (29%) in optB88-vdW and 0.29 (25%) in RPBE. In rev-vdW-DF2, all of them were too strong. RPBE's error is mostly that of NH₃ and two alkanes, which it binds too weakly or not at all. In rev-vdW-DF2, 7 differences between them of over 0.2 eV (0.61 on average) were 25% off, and 100% had the right sign. So rev-vdW-DF2 missed our pass mark (0.2 eV and 25%, with differences under 50% off and 85% right in sign). Trends between faces are barely tested. No measured case had a halogen, a precursor or a large ligand, or was on Mo or a compound. In all 26 whole reactions that were checked against tabulated enthalpies (of metal halides, carbonyls and RuO₄), all four methods put the way from the gaseous precursor to the film too far uphill, by a mean 1.6 to 1.9 eV a molecule (47% to 57% of the mean size). Their spread doesn't show this error, and how it's shared among the steps is unknown."], "members": [{"member": "W(110)", "rev-vdW-DF2": -4.64, "r²SCAN+rVV10": -5.07, "optB88-vdW": -4.61, "RPBE": -3.61}, {"member": "tetragonal WSi₂(112)", "note": "In DFT 1 of its 5 starts didn't stay whole, and the lowest of those became WOF* + F*, so this minimum may be a high and short-lived one, whose energy is no guide to how strongly the face binds it.", "rev-vdW-DF2": -3.46, "r²SCAN+rVV10": -3.89, "optB88-vdW": -3.4, "RPBE": -2.39}], "agreement": {"margin": 0.05, "all methods but RPBE": {"on_each_member's_sign": {"agree": 2, "disagree": 0}, "on_each_pair's_order": {"agree": 1, "disagree": 0}}, "all methods": {"on_each_member's_sign": {"agree": 2, "disagree": 0}, "on_each_pair's_order": {"agree": 1, "disagree": 0}}, "r²SCAN+rVV10 against rev-vdW-DF2": {"on_each_member's_sign": {"agree": 2, "disagree": 0}, "on_each_pair's_order": {"agree": 1, "disagree": 0}, "mean_difference": -0.43, "mean_absolute_difference_as_percent_of_the_mean_size": 10.6, "mean_absolute_difference_in_changes_between_members_as_percent_of_their_mean_size": 0.0}, "optB88-vdW against rev-vdW-DF2": {"on_each_member's_sign": {"agree": 2, "disagree": 0}, "on_each_pair's_order": {"agree": 1, "disagree": 0}, "mean_difference": 0.045, "mean_absolute_difference_as_percent_of_the_mean_size": 1.1, "mean_absolute_difference_in_changes_between_members_as_percent_of_their_mean_size": 2.5}, "RPBE against rev-vdW-DF2": {"on_each_member's_sign": {"agree": 2, "disagree": 0}, "on_each_pair's_order": {"agree": 1, "disagree": 0}, "mean_difference": 1.05, "mean_absolute_difference_as_percent_of_the_mean_size": 25.9, "mean_absolute_difference_in_changes_between_members_as_percent_of_their_mean_size": 3.4}}}]}